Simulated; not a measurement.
{"material": "amorphous Ge₈S₈₃Se₉", "nominal_atomic_percent": {"Ge": 8.0, "S": 83.0, "Se": 9.0}, "how_its_cells_were_made": "A learned potential (a NEP) cooled 6 melts of about 100 atoms (starting temperature 1200 K) at 0.7 K/ps, under 0.3 GPa, and another, PET-MAD, annealed them. VASP, in r²SCAN+rVV10 without spin, then relaxed each glass's atoms and volume at 0 K. The melts were cooled under a load, which was chosen to bring six trial glasses near their measured densities. So fast a quench leaves more disorder than a real glass has, and the composition may really crystallise or unmix.", "cell": "Number 4 of 6. One cell's values scatter about the glass's.", "atoms_in_the_cell": {"Ge": 8, "S": 83, "Se": 9}, "structure": {"method": "A learned potential's quench, last relaxed in r²SCAN+rVV10 by our DFT code.", "cubic_cell_side_angstrom": 13.944, "positions_angstrom": {"Ge": [[6.05, 8.04, 4.15], [3.5, 7.08, 8.72], [0.83, 4.75, 12.81], [9.29, 1.93, 7.54], [5.25, 13.37, 2.35], [7.64, 10.88, 3.3], [6.92, 0.1, 9.09], [6.33, 5.24, 11.47]], "S": [[5.42, 1.24, 5.13], [12.7, 10.76, 7.4], [10.53, 2.65, 2.33], [4.07, 6.91, 4.02], [11.55, 10.66, 2.1], [2.24, 10.75, 3.82], [12.38, 7.28, 4.7], [2.83, 10.78, 13.34], [7.67, 0.46, 13.06], [11.46, 6.88, 13.41], [10.4, 9.29, 11.48], [4.3, 12.38, 10.13], [11.78, 7.4, 1.42], [1.4, 11.13, 9.36], [1.58, 6.69, 13.66], [0.29, 1.2, 9.21], [9.79, 0.84, 1.75], [0.62, 12.36, 10.94], [6.63, 11.83, 1.54], [3.57, 8.16, 10.69], [6.63, 3.65, 13.02], [6.23, 12.49, 7.62], [1.35, 6.55, 8.31], [3.88, 9.62, 0.75], [9.43, 10.31, 7.48], [6.16, 7.24, 12.5], [3.66, 12.66, 13.5], [9.7, 3.43, 5.92], [5.62, 8.36, 10.86], [7.18, 2.14, 8.24], [13.45, 13.69, 5.64], [10.67, 8.21, 9.71], [1.5, 0.18, 10.67], [11.76, 5.49, 7.55], [9.11, 4.05, 2.83], [7.95, 12.63, 12.04], [13.14, 3.02, 5.55], [9.53, 1.11, 13.62], [9.6, 2.72, 10.79], [4.8, 5.24, 8.56], [9.75, 7.85, 12.78], [13.67, 5.0, 10.84], [4.47, 4.49, 10.46], [13.28, 4.1, 0.41], [8.72, 13.22, 10.23], [6.23, 10.16, 4.88], [7.91, 5.4, 9.87], [6.66, 8.03, 2.01], [4.5, 5.43, 5.41], [9.77, 5.09, 7.14], [2.52, 3.23, 12.95], [12.82, 1.31, 4.47], [6.75, 4.86, 0.74], [1.81, 9.87, 5.61], [9.63, 13.82, 6.79], [5.22, 0.29, 10.55], [12.09, 7.35, 6.72], [9.55, 4.76, 10.94], [13.85, 9.87, 8.86], [0.33, 6.83, 10.09], [4.45, 8.37, 7.13], [11.98, 3.1, 13.11], [4.8, 13.3, 4.57], [2.98, 3.9, 0.89], [9.41, 12.08, 4.01], [1.55, 13.6, 5.33], [0.74, 5.24, 3.41], [10.91, 11.24, 8.41], [12.12, 12.06, 13.14], [6.44, 4.98, 4.96], [3.1, 1.95, 7.3], [7.35, 6.77, 5.48], [13.0, 1.48, 12.39], [9.04, 8.44, 8.6], [12.82, 9.19, 1.46], [5.79, 11.29, 9.26], [2.53, 0.04, 7.12], [3.17, 13.31, 1.45], [10.6, 11.53, 0.43], [10.79, 2.23, 9.18], [8.72, 5.22, 1.18], [3.34, 10.09, 6.98], [0.46, 7.04, 4.32]], "Se": [[2.4, 9.05, 2.27], [13.26, 13.82, 13.91], [6.17, 1.56, 1.9], [1.22, 3.76, 5.0], [8.66, 8.99, 2.29], [8.57, 0.02, 4.79], [4.68, 2.48, 3.48], [3.57, 5.97, 0.41], [1.48, 2.89, 8.78]]}}, "density": {"method": "The volume that VASP's r²SCAN+rVV10 gave after the learned potential's quench.", "known_error": "It was about 4% under the measured density in 32 chalcogenide glasses and films.", "g_per_cm3": 2.42}, "thermal_conductivity": {"method": "Calculated by the harmonic theory of Allen and Feldman, in r²SCAN+rVV10 without spin, by our plane-wave PAW DFT code. That relaxed the cell's atoms again at its volume, to 0.003 eV/Å, and found its force constants by perturbation theory, at 300 eV and Γ. They were interpolated to 4×4×4 wavevectors, with the long-ranged forces of the Born charges. A mode's diffusivity sums its couplings to the others by the heat flux, and we gave that sum's delta function a Gaussian's standard deviation of 0.63 meV, which is four spacings of the lower half of the modes. The modes have Bose–Einstein statistics, and the structure is frozen at every temperature. Anharmonicity, the long free paths of sound waves, any electrons' heat and a film's interfaces are left out.", "known_error": "It usually reads low, and it failed its check on changes. For about 35 chalcogenide glasses and films at room temperature, it gave a median of about 0.75 of the measured value, and 0.6 to 1.15 for eight in ten. Most bulk selenides read about 0.7, as did Ge₂Sb₂Te₅, the best-measured film, while one laboratory's films and two Te-rich glasses mostly read high. It followed the changes among bulk Ge–Ga–Se glasses, but among like tellurides it did worse than assuming none. Other temperatures are unchecked, and many such glasses soften or crystallise below 600 K.", "at_300_k_w_per_m_k": 0.137, "along_x_y_and_z_at_300_k_w_per_m_k": [0.115, 0.158, 0.136], "by_temperature_w_per_m_k": {"100 K": 0.123, "150 K": 0.13, "200 K": 0.134, "250 K": 0.135, "300 K": 0.137, "400 K": 0.138, "500 K": 0.138, "600 K": 0.139}}, "dielectric_response": {"method": "Perturbation theory in r²SCAN+rVV10 by our DFT code, on one shifted k-point, with the ions' part from the harmonic modes at Γ. One soft mode can dominate that part in a cell.", "known_error": "These weren't checked against measurements, and defect levels in a quenched cell's gap can inflate them. In 99 chalcogenide cells the electronic constant was a median 6% above that of a method in VASP, and the static one 9%.", "electronic_dielectric_constant": 4.81, "static_dielectric_constant": 5.42, "mean_born_charges_e": {"Ge": 2.31, "S": -0.24, "Se": 0.12}}, "run_times": ["r²SCAN+rVV10 relaxation, perturbation theory with a field and Allen–Feldman sums in our DFT code (100 atoms): 507 s on 16 vCPUs (AMD EPYC)."]}